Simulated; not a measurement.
{"material": "Mg₀.₃₁₂₅Cd₀.₁₂₅Zn₀.₅₆₂₅O/Cd₀.₂₅Zn₀.₇₅O on ZnO(0001)", "family": "junctions of wurtzite nitrides and oxides", "design": {"substrate": "ZnO", "face": "0001", "first": "Mg0.3125Cd0.125Zn0.5625O", "second": "Cd0.25Zn0.75O"}, "junction": "Mg₀.₃₁₂₅Cd₀.₁₂₅Zn₀.₅₆₂₅O/Cd₀.₂₅Zn₀.₇₅O on ZnO(0001)", "substrate": "ZnO", "face": "0001", "method": "VASP. Each layer is strained to the substrate's lattice and relaxed in r²SCAN+rVV10. Its band edges are HSE06's, plus the shift that spin–orbit coupling gives the valence edge in r²SCAN. A superlattice of the two, relaxed in r²SCAN, lines them up. An alloy's conduction edge is the centre of its lowest unfolded valley.", "check_against_measurements": {"summary": "Against ten measured wurtzite junctions, all with GaN or ZnO as one side, changes in the barrier for holes were worse than predicting none. That comes from ScAlN on GaN, which missed a second-hand value (Jin et al., 2020, as quoted by Lonergan et al., 2026) by 0.79 eV. Our DFT code gives the same barrier within 0.01, and the cause is unchecked. Scandium was left out of these rules after that was seen. The other nine missed by 0.07 on average, where their measured barriers average only 0.11 and none is over 0.25, so they miss the bar too. Of four barriers for electrons, two came out at about half the measured value, and one at over twice it. Larger barriers are unchecked, and the gaps weren't scored.", "properties": {"barrier for electrons": {"bar": "missed, with only four measured junctions against the six needed, which were 0.18 eV off on barriers that average 0.33", "least_change_taken_as_resolved": "0.35 eV"}, "barrier for holes": {"bar": "missed, with an error in a change of 0.25 eV, or 0.09 without one junction with scandium, where predicting no change has 0.17 and the bar is half of that", "least_change_taken_as_resolved": "0.35 eV"}}, "failed": {"barrier for holes, counting one junction with scandium, which was then left out of the family": "an error in a change of 0.25 eV, against a bar of 0.09 and 0.17 for predicting no change"}}, "limits": "The atoms are at rest and the interfaces abrupt. Each layer is taken as coherent and uniform, whether or not it could be grown so. This method's gaps are mostly too small, by up to about 0.3 eV in cubic III–V compounds, 0.5 in cubic II–VI ones and 0.9 in ZnO, so it can close a narrow gap that is really open. On this polar face the layers' polarisation gives them fields. The barriers are the steps at the interfaces, without those. An alloy's small cell can split its top valence bands without any strain, which lifts its valence edge. The small cell also mixes the valleys, so the conduction edge can lie 0.3 eV above the cell's lowest level, and is then uncertain by about 0.1. The line-up is the mean over two cuts of the alloy's cell, of which the first is shown.", "definition": "A barrier is the step in energy that a carrier meets in passing from the first layer into the second, as the mean of the superlattice's two interfaces. For electrons it is the second layer's conduction edge less the first's, and for holes the first layer's valence edge less the second's.", "barriers_eV": {"HSE06": {"electrons": -0.676, "holes": -0.155}, "HSE06 with spin–orbit coupling": {"electrons": -0.676, "holes": -0.154}}, "alignment_as_calculated": "of type I, with both carriers in the second layer, though its smaller barrier is near enough to zero for the method's error to change the type", "fields_along_0001_in_the_superlattices_layers_MV_per_cm": [3.9, -3.3], "first_layer": {"material": "Mg0.3125Cd0.125Zn0.5625O", "cell": "one special quasirandom structure of 32 atoms", "unstrained_a_by_Vegards_law_A": 3.276, "mean_strain_in_plane_percent": -1.47, "strain_along_growth_axis_percent": 1.03, "mean_tensile_stress_in_plane_GPa": -3.7, "mean_bond_lengths_A": {"Cd–O": 2.15, "Mg–O": 1.96, "Zn–O": 1.969}, "band_gap_eV": {"HSE06": 2.699, "HSE06 with spin–orbit coupling": 2.692}, "HSE06_valleys_above_conduction_edge_eV": {"Γ": [0.0], "U": [4.46, 4.39, 4.46], "M": [5.06, 4.97, 5.06], "K": [5.88]}, "r2SCAN_splitting_of_top_two_valence_bands_by_strain_and_the_cells_low_symmetry_eV": 0.039, "structure_before_relaxing": {"cell_A": [[6.456, 0.0, 0.0], [-3.228, 5.591, 0.0], [0.0, 0.0, 10.666]], "symbols": ["Cd", "O", "Zn", "O", "Mg", "O", "Zn", "O", "Zn", "O", "Cd", "O", "Mg", "O", "Zn", "O", "Mg", "O", "Zn", "O", "Zn", "O", "Zn", "O", "Zn", "O", "Mg", "O", "Mg", "O", "Zn", "O"], "positions_A": [[0.0, 1.864, 1.333], [0.0, 1.864, 3.333], [1.614, 0.932, 4.0], [1.614, 0.932, 0.667], [0.0, 1.864, 6.666], [0.0, 1.864, 8.666], [1.614, 0.932, 9.333], [1.614, 0.932, 6.0], [-1.614, 4.659, 1.333], [-1.614, 4.659, 3.333], [0.0, 3.727, 4.0], [0.0, 3.727, 0.667], [-1.614, 4.659, 6.666], [-1.614, 4.659, 8.666], [0.0, 3.727, 9.333], [0.0, 3.727, 6.0], [3.228, 1.864, 1.333], [3.228, 1.864, 3.333], [4.842, 0.932, 4.0], [4.842, 0.932, 0.667], [3.228, 1.864, 6.666], [3.228, 1.864, 8.666], [4.842, 0.932, 9.333], [4.842, 0.932, 6.0], [1.614, 4.659, 1.333], [1.614, 4.659, 3.333], [3.228, 3.727, 4.0], [3.228, 3.727, 0.667], [1.614, 4.659, 6.666], [1.614, 4.659, 8.666], [3.228, 3.727, 9.333], [3.228, 3.727, 6.0]]}, "structure_after_relaxing": {"cell_A": [[6.456, 0.0, 0.0], [-3.228, 5.591, 0.0], [0.0, 0.0, 10.68]], "symbols": ["Cd", "O", "Zn", "O", "Mg", "O", "Zn", "O", "Zn", "O", "Cd", "O", "Mg", "O", "Zn", "O", "Mg", "O", "Zn", "O", "Zn", "O", "Zn", "O", "Zn", "O", "Mg", "O", "Mg", "O", "Zn", "O"], "positions_A": [[-0.0, 1.851, 1.393], [-0.0, 1.753, 3.552], [1.666, 0.91, 4.074], [1.735, 0.897, 0.571], [0.0, 1.837, 6.683], [-0.0, 1.841, 8.663], [1.628, 0.924, 9.306], [1.619, 0.901, 6.051], [-1.628, 4.678, 1.259], [-1.735, 4.738, 3.23], [0.0, 3.824, 4.096], [-0.0, 3.846, 0.573], [-1.643, 4.647, 6.728], [-1.643, 4.646, 8.679], [-0.0, 3.724, 9.285], [0.0, 3.729, 6.259], [3.228, 1.851, 1.336], [3.228, 1.873, 3.328], [4.79, 0.91, 4.074], [4.72, 0.897, 0.571], [3.228, 1.884, 6.652], [3.228, 1.876, 8.626], [4.828, 0.924, 9.306], [4.837, 0.901, 6.051], [1.628, 4.678, 1.259], [1.735, 4.738, 3.23], [3.228, 3.736, 3.967], [3.228, 3.693, 0.668], [1.643, 4.647, 6.728], [1.643, 4.646, 8.679], [3.228, 3.709, 9.377], [3.228, 3.748, 5.955]]}}, "second_layer": {"material": "Cd0.25Zn0.75O", "cell": "one special quasirandom structure of 32 atoms", "unstrained_a_by_Vegards_law_A": 3.32, "mean_strain_in_plane_percent": -2.77, "strain_along_growth_axis_percent": 2.78, "mean_tensile_stress_in_plane_GPa": -4.6, "mean_bond_lengths_A": {"Cd–O": 2.158, "Zn–O": 1.968}, "band_gap_eV": {"HSE06": 1.868, "HSE06 with spin–orbit coupling": 1.862}, "HSE06_valleys_above_conduction_edge_eV": {"Γ": [0.0], "U": [4.67, 4.73, 4.75], "M": [5.17, 5.16, 5.15], "K": [6.19]}, "r2SCAN_splitting_of_top_two_valence_bands_by_strain_and_the_cells_low_symmetry_eV": 0.034, "structure_before_relaxing": {"cell_A": [[6.456, 0.0, 0.0], [-3.228, 5.591, 0.0], [0.0, 0.0, 10.921]], "symbols": ["Cd", "O", "Zn", "O", "Zn", "O", "Zn", "O", "Zn", "O", "Cd", "O", "Zn", "O", "Zn", "O", "Zn", "O", "Zn", "O", "Cd", "O", "Zn", "O", "Zn", "O", "Zn", "O", "Cd", "O", "Zn", "O"], "positions_A": [[0.0, 1.864, 1.365], [0.0, 1.864, 3.413], [1.614, 0.932, 4.095], [1.614, 0.932, 0.683], [0.0, 1.864, 6.825], [0.0, 1.864, 8.873], [1.614, 0.932, 9.556], [1.614, 0.932, 6.143], [-1.614, 4.659, 1.365], [-1.614, 4.659, 3.413], [0.0, 3.727, 4.095], [0.0, 3.727, 0.683], [-1.614, 4.659, 6.825], [-1.614, 4.659, 8.873], [0.0, 3.727, 9.556], [0.0, 3.727, 6.143], [3.228, 1.864, 1.365], [3.228, 1.864, 3.413], [4.842, 0.932, 4.095], [4.842, 0.932, 0.683], [3.228, 1.864, 6.825], [3.228, 1.864, 8.873], [4.842, 0.932, 9.556], [4.842, 0.932, 6.143], [1.614, 4.659, 1.365], [1.614, 4.659, 3.413], [3.228, 3.727, 4.095], [3.228, 3.727, 0.683], [1.614, 4.659, 6.825], [1.614, 4.659, 8.873], [3.228, 3.727, 9.556], [3.228, 3.727, 6.143]]}, "structure_after_relaxing": {"cell_A": [[6.456, 0.0, 0.0], [-3.228, 5.591, 0.0], [0.0, 0.0, 11.036]], "symbols": ["Cd", "O", "Zn", "O", "Zn", "O", "Zn", "O", "Zn", "O", "Cd", "O", "Zn", "O", "Zn", "O", "Zn", "O", "Zn", "O", "Cd", "O", "Zn", "O", "Zn", "O", "Zn", "O", "Cd", "O", "Zn", "O"], "positions_A": [[0.018, 1.888, 1.454], [0.018, 1.8, 3.58], [1.626, 0.908, 4.174], [1.706, 0.879, 0.564], [0.011, 1.794, 6.942], [-0.031, 1.818, 8.947], [1.586, 0.902, 9.661], [1.546, 0.854, 6.146], [-1.613, 4.677, 1.332], [-1.684, 4.749, 3.277], [-0.015, 3.822, 4.318], [-0.032, 3.845, 0.544], [-1.642, 4.664, 6.962], [-1.681, 4.637, 8.941], [-0.057, 3.698, 9.621], [-0.055, 3.67, 6.464], [3.199, 1.84, 1.397], [3.203, 1.85, 3.39], [4.821, 0.924, 4.079], [4.733, 0.901, 0.644], [3.263, 1.902, 6.953], [3.213, 1.872, 9.112], [4.825, 0.938, 9.746], [4.957, 0.965, 6.023], [1.581, 4.661, 1.312], [1.677, 4.721, 3.278], [3.234, 3.751, 3.966], [3.222, 3.71, 0.735], [1.766, 4.668, 7.053], [1.62, 4.639, 9.196], [3.241, 3.711, 9.817], [3.394, 3.798, 5.918]]}}, "superlattice_before_relaxing": {"cell_A": [[6.456, 0.0, 0.0], [-3.228, 5.591, 0.0], [0.0, 0.0, 32.575]], "symbols": ["Cd", "O", "Zn", "O", "Mg", "O", "Zn", "O", "Zn", "O", "Cd", "O", "Mg", "O", "Zn", "O", "Mg", "O", "Zn", "O", "Zn", "O", "Zn", "O", "Zn", "O", "Mg", "O", "Mg", "O", "Zn", "O", "Cd", "O", "Zn", "O", "Zn", "O", "Cd", "O", "Mg", "O", "Zn", "O", "Zn", "O", "Mg", "O", "Cd", "O", "Zn", "O", "Zn", "O", "Zn", "O", "Zn", "O", "Cd", "O", "Zn", "O", "Zn", "O", "Zn", "O", "Zn", "O", "Cd", "O", "Zn", "O", "Zn", "O", "Zn", "O", "Cd", "O", "Zn", "O", "Cd", "O", "Zn", "O", "Zn", "O", "Cd", "O", "Zn", "O", "Zn", "O", "Zn", "O", "Zn", "O"], "positions_A": [[-0.0, 1.851, 1.393], [-0.0, 1.753, 3.552], [1.666, 0.91, 4.074], [1.735, 0.897, 0.571], [0.0, 1.837, 6.683], [-0.0, 1.841, 8.663], [1.628, 0.924, 9.306], [1.619, 0.901, 6.051], [-1.628, 4.678, 1.259], [-1.735, 4.738, 3.23], [0.0, 3.824, 4.096], [-0.0, 3.846, 0.573], [-1.643, 4.647, 6.728], [-1.643, 4.646, 8.679], [-0.0, 3.724, 9.285], [0.0, 3.729, 6.259], [3.228, 1.851, 1.336], [3.228, 1.873, 3.328], [4.79, 0.91, 4.074], [4.72, 0.897, 0.571], [3.228, 1.884, 6.652], [3.228, 1.876, 8.626], [4.828, 0.924, 9.306], [4.837, 0.901, 6.051], [1.628, 4.678, 1.259], [1.735, 4.738, 3.23], [3.228, 3.736, 3.967], [3.228, 3.693, 0.668], [1.643, 4.647, 6.728], [1.643, 4.646, 8.679], [3.228, 3.709, 9.377], [3.228, 3.748, 5.955], [-0.0, 1.851, 12.073], [-0.0, 1.753, 14.233], [1.666, 0.91, 14.754], [1.735, 0.897, 11.252], [-1.628, 4.678, 11.939], [-1.735, 4.738, 13.91], [0.0, 3.824, 14.777], [-0.0, 3.846, 11.254], [3.228, 1.851, 12.017], [3.228, 1.873, 14.009], [4.79, 0.91, 14.754], [4.72, 0.897, 11.252], [1.628, 4.678, 11.939], [1.735, 4.738, 13.91], [3.228, 3.736, 14.648], [3.228, 3.693, 11.348], [0.018, 1.888, 17.475], [0.018, 1.8, 19.601], [1.626, 0.908, 20.194], [1.706, 0.879, 16.584], [0.011, 1.794, 22.963], [-0.031, 1.818, 24.967], [1.586, 0.902, 25.682], [1.546, 0.854, 22.167], [-1.613, 4.677, 17.353], [-1.684, 4.749, 19.298], [-0.015, 3.822, 20.338], [-0.032, 3.845, 16.564], [-1.642, 4.664, 22.982], [-1.681, 4.637, 24.962], [-0.057, 3.698, 25.641], [-0.055, 3.67, 22.485], [3.199, 1.84, 17.418], [3.203, 1.85, 19.41], [4.821, 0.924, 20.1], [4.733, 0.901, 16.665], [3.263, 1.902, 22.974], [3.213, 1.872, 25.133], [4.825, 0.938, 25.767], [4.957, 0.965, 22.044], [1.581, 4.661, 17.333], [1.677, 4.721, 19.298], [3.234, 3.751, 19.987], [3.222, 3.71, 16.756], [1.766, 4.668, 23.074], [1.62, 4.639, 25.216], [3.241, 3.711, 25.838], [3.394, 3.798, 21.939], [0.018, 1.888, 28.511], [0.018, 1.8, 30.637], [1.626, 0.908, 31.23], [1.706, 0.879, 27.621], [-1.613, 4.677, 28.389], [-1.684, 4.749, 30.334], [-0.015, 3.822, 31.374], [-0.032, 3.845, 27.601], [3.199, 1.84, 28.454], [3.203, 1.85, 30.446], [4.821, 0.924, 31.136], [4.733, 0.901, 27.701], [1.581, 4.661, 28.369], [1.677, 4.721, 30.335], [3.234, 3.751, 31.023], [3.222, 3.71, 27.792]]}, "superlattice_after_relaxing": {"cell_A": [[6.456, 0.0, 0.0], [-3.228, 5.591, 0.0], [0.0, 0.0, 32.575]], "symbols": ["Cd", "O", "Zn", "O", "Mg", "O", "Zn", "O", "Zn", "O", "Cd", "O", "Mg", "O", "Zn", "O", "Mg", "O", "Zn", "O", "Zn", "O", "Zn", "O", "Zn", "O", "Mg", "O", "Mg", "O", "Zn", "O", "Cd", "O", "Zn", "O", "Zn", "O", "Cd", "O", "Mg", "O", "Zn", "O", "Zn", "O", "Mg", "O", "Cd", "O", "Zn", "O", "Zn", "O", "Zn", "O", "Zn", "O", "Cd", "O", "Zn", "O", "Zn", "O", "Zn", "O", "Zn", "O", "Cd", "O", "Zn", "O", "Zn", "O", "Zn", "O", "Cd", "O", "Zn", "O", "Cd", "O", "Zn", "O", "Zn", "O", "Cd", "O", "Zn", "O", "Zn", "O", "Zn", "O", "Zn", "O"], "positions_A": [[-0.035, 1.681, 1.365], [-0.016, 1.759, 3.522], [1.651, 0.942, 4.072], [1.739, 0.815, 0.52], [-0.005, 1.847, 6.662], [0.003, 1.849, 8.628], [1.624, 0.923, 9.282], [1.614, 0.909, 6.035], [-1.71, 4.638, 1.312], [-1.79, 4.761, 3.257], [-0.014, 3.836, 4.02], [-0.024, 3.779, 0.894], [-1.633, 4.648, 6.696], [-1.63, 4.651, 8.636], [0.005, 3.728, 9.272], [-0.005, 3.728, 6.192], [3.201, 1.817, 1.284], [3.213, 1.89, 3.278], [4.774, 0.941, 4.074], [4.655, 0.809, 0.51], [3.222, 1.886, 6.663], [3.231, 1.877, 8.619], [4.839, 0.921, 9.281], [4.829, 0.909, 6.035], [1.661, 4.637, 1.312], [1.763, 4.761, 3.256], [3.215, 3.728, 4.002], [3.204, 3.655, 0.538], [1.624, 4.648, 6.695], [1.639, 4.65, 8.634], [3.233, 3.725, 9.334], [3.223, 3.748, 5.961], [0.007, 1.859, 12.062], [0.009, 1.778, 14.219], [1.699, 0.931, 14.654], [1.737, 0.901, 11.222], [-1.624, 4.678, 11.918], [-1.726, 4.737, 13.876], [0.013, 3.852, 14.784], [0.008, 3.851, 11.228], [3.239, 1.863, 11.953], [3.246, 1.919, 13.927], [4.78, 0.928, 14.678], [4.737, 0.898, 11.22], [1.64, 4.677, 11.921], [1.753, 4.739, 13.88], [3.243, 3.755, 14.643], [3.236, 3.704, 11.294], [0.04, 1.761, 17.447], [0.049, 1.832, 19.599], [1.652, 0.961, 20.213], [1.799, 0.855, 16.604], [0.022, 1.841, 22.959], [-0.036, 1.835, 24.98], [1.568, 0.907, 25.697], [1.552, 0.882, 22.191], [-1.635, 4.679, 17.419], [-1.698, 4.796, 19.359], [0.016, 3.859, 20.286], [0.031, 3.838, 16.932], [-1.616, 4.69, 22.994], [-1.676, 4.647, 24.981], [-0.061, 3.705, 25.668], [-0.043, 3.704, 22.457], [3.249, 1.88, 17.416], [3.239, 1.889, 19.42], [4.857, 0.983, 20.131], [4.719, 0.858, 16.631], [3.267, 1.903, 23.019], [3.204, 1.868, 25.178], [4.832, 0.946, 25.781], [4.965, 0.999, 22.075], [1.697, 4.673, 17.431], [1.76, 4.774, 19.379], [3.271, 3.761, 20.076], [3.258, 3.722, 16.642], [1.759, 4.697, 23.085], [1.608, 4.649, 25.236], [3.237, 3.722, 25.822], [3.403, 3.803, 22.015], [-0.011, 1.873, 28.556], [-0.041, 1.76, 30.703], [1.628, 0.892, 31.148], [1.669, 0.868, 27.647], [-1.649, 4.658, 28.39], [-1.755, 4.705, 30.344], [-0.037, 3.822, 31.316], [-0.052, 3.826, 27.638], [3.181, 1.841, 28.422], [3.184, 1.858, 30.409], [4.745, 0.881, 31.132], [4.722, 0.888, 27.718], [1.576, 4.644, 28.36], [1.678, 4.692, 30.328], [3.189, 3.714, 31.106], [3.203, 3.703, 27.776]]}, "run_times": ["r²SCAN+rVV10 relaxation of a strained layer in VASP, 2 runs (32 atoms): 2,916 to 3,720 s each on 16 vCPUs (AMD EPYC, Intel Xeon).", "r²SCAN and HSE06 levels of a strained layer in VASP, 2 runs (32 atoms): 4,937 to 6,609 s each on 16 vCPUs (AMD EPYC, Intel Xeon).", "r²SCAN levels of a strained layer, without and with spin–orbit coupling, in VASP, 2 runs (32 atoms): 1,004 to 1,801 s each on 16 vCPUs (Intel Xeon).", "r²SCAN relaxation of the superlattice in VASP, 2 runs (96 atoms): 2,392 to 4,327 s each on 60 vCPUs (AMD EPYC, Intel Xeon)."]}